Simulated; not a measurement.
{"formula": "Pb2MnO4", "space_group": "P-42_1c", "property": "the gap and the moments in a hybrid functional", "method": {"name": "a hybrid functional, starting from the crystal as relaxed in r²SCAN+U (U = 1.7 eV on Mn)", "program": "dft", "settings": {"hybrid": "B3LYP"}, "run_in": "B3LYP", "as_run": ["The DFT code calculated the crystal as relaxed in r²SCAN+U, with no atom moved and in its magnetic order, in B3LYP, which has 20% exact exchange at every range, with parameters fitted to molecules."], "in_general": "Bands and any moments are made self-consistent in the hybrid from the ground state's magnetic order, with atoms held and without spin–orbit coupling. The less a crystal screens, the more exact exchange it needs. In our tests against 125 nonmagnetic solids' measured gaps, HSE06 was mostly nearer where PBE0 gave under 5 eV, which averaged 0.5 too wide. PBE0 was nearer above. Beyond 6.5 eV both fell short. The DFT code gives the levels and the moments, and our own scripts find the band edges among them.", "caveats": ["Spin–orbit coupling, which is left out, may narrow this gap. In our tests on 186 insulators with lead, pooled over methods from PBE and r²SCAN to hybrids and G₀W₀, it took 0.3 eV off the gap in the median, and up to 1.4."]}, "notes": ["The DFT code calculated the crystal as relaxed in r²SCAN+U, with no atom moved and in its magnetic order, in B3LYP, which has 20% exact exchange at every range, with parameters fitted to molecules."], "structure": {"cell": {"a": 12.909, "c": 5.135}, "sites": [["Pb", "8e", 0.0015, 0.3292, 0.2052], ["Pb", "8e", 0.0771, 0.124, 0.7551], ["Mn", "8e", 0.1969, 0.7735, 0.7629], ["O", "8e", 0.0614, 0.7746, 0.9006], ["O", "8e", 0.0862, 0.1889, 0.3444], ["O", "8e", 0.1443, 0.7228, 0.4357], ["O", "8e", 0.1733, 0.2579, 0.9227]], "relaxed_in": "r²SCAN+U (U = 1.7 eV on Mn)", "starting_structure": "a measured one from the Crystallography Open Database"}, "values": {"band_gap_by_B3LYP_in_eV": 2.98}, "notes_on_the_results": {"notes": ["Band gap (B3LYP): 2.98 eV, indirect. The least direct gap is 3.18 eV. That is in the zone of the magnetic cell, which is twice as large as the crystal's primitive cell and folds its bands. Spin–orbit coupling, which is left out, may narrow this gap. In our tests on 186 insulators with lead, pooled over methods from PBE and r²SCAN to hybrids and G₀W₀, it took 0.3 eV off the gap in the median, and up to 1.4. r²SCAN+U's own gap is 1.68 eV, and its least direct gap is 1.83 eV.", "Moments in B3LYP: Mn 2.56 (2.61 before) μB, with a net moment of 0.00 μB per formula unit."]}, "run_times": {"this_calculation": ["B3LYP single point with band energies (112 atoms, 4 k-points, bands at 2 k-points, spin-polarised): 12 min on 32 vCPUs (Intel Xeon)."]}}